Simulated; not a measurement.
{"formula": "Ta6MnRu5", "space_group": "Immm", "property": "magnetic moments under pressure", "method": {"name": "r²SCAN, from cells of slightly less and more volume with the shape and atoms relaxed, at 0 K", "program": "dft", "known_error": "In our tests of r²SCAN on three strongly magnetic metals, the net moment's fall with pressure was within 12% of the measured one in two of them, but three times too small in YFe₂, and in 29 crystals whose d ln m/d ln V was 1 or more, another meta-GGA found no magnetic order in half, and typically differed by a factor of two in the rest."}, "notes": ["The values leave out spin–orbit coupling.", "The remaining notes are on the crystal's structure and ground state.", "r²SCAN can give a metal moments that are too large, or that the real one lacks, and can choose the wrong order."], "caution": "Some of these results are doubtful; see the notes after them.", "structure": {"cell": {"a": 4.44, "b": 6.252, "c": 13.436}, "sites": [["Ta", "4g", 0, 0.2385, 0], ["Ta", "8l", 0, 0.2564, 0.3383], ["Mn", "2b", 0, 0.5, 0.5], ["Ru", "2c", 0.5, 0.5, 0], ["Ru", "4i", 0, 0, 0.1763], ["Ru", "4j", 0.5, 0, 0.3348]], "relaxed_in": "r²SCAN", "starting_structure": "a calculated one from the Alexandria database"}, "values": {"log_moment_slope_with_log_volume": 3.55, "hydrostatic_bulk_modulus_GPa": 253}, "ground_state": {"method": "r²SCAN", "program": "dft", "energy_above_hull_meV_per_atom": 74, "magnetic_order": "antiferromagnetic"}, "notes_on_the_results": {"notes": ["With 2% less and more volume (steps of 0.02 in ln V), and the shape and atoms relaxed, in the same magnetic order, the pressure changes by +5.29 and −4.84 GPa, which is a bulk modulus of 253 GPa. Each 1% of volume changes a by 0.30%, b by 0.36% and c by 0.34%.", "The integral of the spin density's size, which is 0.32 μB per atom, changes by −7.04% when squeezed and by +7.16% when stretched, so d ln m/d ln V is 3.55.", "Its elastic constants didn't settle whether the structure is mechanically stable, and these results are for it with its symmetry kept."]}, "run_times": {"this_property": ["r²SCAN relaxation in a fixed cell, 8 runs (24 atoms, 252 k-points, spin-polarised): from 34 s to 3.0 min (both of those: 2 steps) on 16 vCPUs, summing to 13 min."]}}